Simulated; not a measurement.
{"formula": "Sr2TmReO6", "space_group": "Fm-3m", "property": "optical response and colour of a metal", "method": {"name": "r²SCAN", "program": "our DFT code", "known_error": "In our tests on 21 metals, its reflectance near 633 nm missed the measured one by 4 percentage points in the median, but by 19 to 28 in copper, TiN and AuAl₂, and in an earlier test by 38 in VN."}, "notes": ["The spectrum is that of independent particles, without local fields or spin–orbit coupling. The free electrons' damping isn't calculated, but taken as 0.1 eV. The transitions between bands are smeared by 0.1 eV, and their lifetimes, which would smooth peaks and dips, are left out.", "A reflectance is a flat surface's at normal incidence, and the colour is that of its mirror reflection in daylight. They and ε are means over polarisations. The film is free-standing and has that mean ε, and the sunlight is AM1.5G. The sphere is far smaller than the wavelength, and a value for a range is a mean over photon energy.", "These are the figures of the magnetic order that is given, and can change much with that order. The plasma energy and colour can be far off if the moments are false. The 4f electrons of Tm are held in the core, so every transition from or to them is missing.", "The lowest plasmon is taken as the first energy at which ε₁ rises through zero with an ε₂ under 2, or under 5 if that zero is sharp. The strongest peak of energy loss can lie far higher.", "The remaining notes are on the crystal's structure and ground state.", "Tm is calculated as trivalent, with its 4f electrons held in the core, so their moment and levels are left out. Its PAW file is pslibrary's, regenerated with an added f projector that was set by agreement with VASP.", "Without a U, r²SCAN can turn an insulating oxide or halide with moments into a metal.", "r²SCAN can give a metal moments that are too large, or that the real one lacks, and can choose the wrong order."], "caution": "The crystal's structure or ground state is in some doubt; see the notes after the results.", "structure": {"cell": {"a": 8.2}, "sites": [["Sr", "8c", 0.25, 0.25, 0.25], ["Tm", "4a", 0, 0, 0], ["Re", "4b", 0.5, 0.5, 0.5], ["O", "24e", 0.2624, 0, 0]], "relaxed_in": "r²SCAN", "starting_structure": "a calculated one from the Materials Project"}, "values": {"unscreened_plasma_energy_of_free_electrons_eV": 2.05, "lowest_plasmon_eV": 1.05, "interband_onset_eV": null, "width_of_clear_window_above_plasmon_eV": 2.65, "reflectance_percent": {"450 nm": 13, "550 nm": 11, "633 nm": 9, "650 nm": 9}, "permittivity_at_633_nm": {"ε1": 3.5, "ε2": 0.06}, "interband_ε2": {"0.5 eV": 1.1, "0.75 eV": 0.26, "1 eV": 0.08, "1.25 eV": 0.01, "1.5 eV": 0.0, "2 eV": 0.0, "3 eV": 0.01, "5 eV": 4.9}, "colour_CIELAB": {"L*": 39, "a*": -1, "b*": -7, "C*": 7}, "sunlight_absorbed_by_an_opaque_piece_percent": 81, "daylight_through_a_10_nm_film_percent": 97, "absorption_of_a_small_sphere_in_water_um2_per_um3": {"400 to 700 nm": 0.15, "700 to 1350 nm": 2.0}, "mean_interband_ε2_from_800_to_2500_nm": 0.19}, "ground_state": {"method": "r²SCAN", "program": "our DFT code", "energy_above_hull_meV_per_atom": 35, "magnetic_order_without_4f_moments": "ferromagnetic", "kind_of_order_is_decided_in_this_method": false}, "notes_on_the_results": {"notes": ["With the transitions between bands, the lowest plasmon lies at 1.05 eV, where the mean ε₁ rises through zero and ε₂, with the free electrons' part, is 0.41.", "Up to 8 eV, the mean ε₂ of the transitions between bands has a local peak of 5.2 at 4.9 eV. It is already over 1 at 0.3 eV, the lowest energy that is looked at, so no onset is given. But it falls under 1 higher up. Counting only energies below 5 eV, it stays there longest from 0.52 eV, and that stretch ends at 3.71 eV. It stays under 1 from the plasmon up to 3.71 eV, which is a clear window of 2.65 eV.", "Between 0.5 and 5 eV, a small sphere of it in water absorbs with its most prominent peak at 0.80 eV, where its cross-section for each volume is 82 μm² per μm³ and ε is −3.3 + 1.0i. The sphere's plasmon needs ε₁ near −3.5 and a small ε₂.", "The remaining notes are on the crystal's structure and ground state.", "The magnetic order is undecided, since the lowest states are too close to rank with confidence.", "The Re ions lie on a symmetry axis and, by a rough count from the net moment, may have their d level partly filled. Uniform strains that split it led to no clearly lower state, but no run started from a Jahn–Teller distortion that alternates from ion to ion. So r²SCAN could have missed a gap that needs such a distortion, or an order of the orbitals or charges.", "The ground state leaves out spin–orbit coupling, which is strong on Re, and can change or remove the moments, and with them the order and any gap."]}, "run_times": {"this_property": ["Our DFT code, r²SCAN single point with independent-particle optics (10 atoms, 9×9×9 k-mesh, 64 empty bands, spin-polarised): 18 min on 4 vCPUs (AMD EPYC)."]}}